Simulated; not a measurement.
{"property": "how strain changes a hop's barrier", "host": "4H-SiC", "formula": "SiC", "defect": "B on a site of Si paired with a vacancy of Si", "symbol": "B_Si–v_Si", "method": "Plane-wave PAW DFT, in a supercell of 160 sites with one k-point away from Γ, Gaussian smearing of 0.01 eV and no symmetry, at 0 K and without vibrations, dispersion or spin–orbit coupling. The starts are the lowest form and the highest saddle of the lowest path for long-range travel that a search with elastic bands had found in r²SCAN, without strain and with an older build. That path keeps the vacancy within 4.4 Å of the guest. r²SCAN relaxed the atoms to 0.005 eV/Å without strain, and to 0.01 at each strain of the series. The saddle, to twice those forces, came from a minimum-mode search that tested its curvature and order once but not its ends, and was mostly followed by relaxations across that mode and our own Newton steps along it. HSE06 and PBEsol each moved the atoms again, without strain. Each method has its own lattice and elastic constants, and its cutoff's middle is 450 eV in r²SCAN, 390 eV in HSE06 and 390 eV in PBEsol. Each relaxed cell was searched for lower electronic states, with an open shell's net spin held. A strained one starts from the unstrained structure and magnetic order, so another form may come lower under strain. Dipoles come from the stress less the perfect supercell's, averaged over the defect's own symmetry. Charged formation energies have Kumagai and Oba's correction, with r²SCAN's static permittivity and its slope in the strain. Their dipoles take the band edge's own slope, in place of the program's estimated offset. A barrier is a plain difference of energies.", "known_error": "This kind missed its check against measurements. The main methods missed five measured migration volumes, all small, by 93% of their mean size on average. Only one was in a host with a gap, germanium, where r²SCAN has the right sign but over twice the size. No saddle's anisotropy was checked. A migration volume can depend on the supercell's size, mostly in oxides and Ge. In r²SCAN a larger supercell changed 13 of 77 migration volumes by over 10% and 0.5 Å³, with a median of 19% among those. Ten of them were among the 32 in oxides, and two among the five in Ge.", "definitions": "Strain and stress are positive in tension. The conventional cell's a lies along x and its b in the plane of x and y, and tensors are listed as xx, yy, zz, yz, xz and xy. The elastic dipole is minus the formation energy's slope in the strain, with the atoms' chemical potentials fixed. The relaxation volume is that energy's slope in the pressure, where 1 Å³ is 6.24 meV/GPa. It's the crystal's change of volume at a fixed number of sites. An atom's listed neighbours are only its nearest, and may leave out bonds that are over about a tenth longer. So these volumes and the series leave out the new site that a vacancy's atom may take elsewhere, which its formation volume and enthalpy would include. A charged defect's values depend on where its electrons go, and have the Fermi level tied to the valence band's top unless they name the conduction band. Where a strain splits either edge, dipoles and slopes take its mean. The barrier is the saddle's energy over the lowest form's, which needn't lie beside it, and leaves out the defect's formation. The migration dipole is the saddle's less the mean over the lowest form's orientations, and a positive migration volume means that pressure raises the barrier. Under biaxial strain the crystal is a film on the named plane with a free face, and under uniaxial stress a bar along the named direction with free sides, both by linear elasticity. Slopes are for the printed orientation under each equivalent plane or direction. The series takes at each sign the one that lowers the energy most, as if the defect could turn, and does so for the form and the saddle separately, so it gives the easiest copy of this hop, which needn't be enough for long-range travel. The barrier's slopes hold only while a strain splits the lowest form's orientations by less than kT.", "notes": ["Another saddle on the path lay within 0.15 eV of this one, and could become the highest under strain.", "Another form lay within 0.15 eV of the lowest, and could fall below it under strain.", "At the charge -2: In the search this pair lay above its separated parts at every Fermi level, so it isn't bound, and would last only while they can't move.", "This charge needn't be the stable one at a given Fermi level.", "Without strain, one such path runs only within one plane, or any equivalent one, and the search found none as low that spreads further.", "All the methods share a supercell and k-point that needn't have the host's symmetry. Where an unpaired electron has nearly equal orbitals to choose from, that can pick one or turn the dipole."], "host_crystal": {"space_group": "P6_3mc", "a_b_c_Å": {"r²SCAN": [3.078, 3.078, 10.077], "HSE06": [3.073, 3.073, 10.056], "PBEsol": [3.078, 3.078, 10.075]}, "volume_per_atom_Å3": {"r²SCAN": 10.33, "HSE06": 10.28, "PBEsol": 10.33}, "bulk_modulus_GPa": {"r²SCAN": 227, "HSE06": 233, "PBEsol": 222}, "elastic_constants_in_r²SCAN_GPa": {"C11": 524, "C12": 108, "C13": 51, "C33": 573, "C44": 172, "C66": 208}, "band_gap_eV": {"r²SCAN": 2.61, "HSE06": 3.15, "PBEsol": 2.12}, "gap_under_pressure_meV_per_GPa": {"r²SCAN": 2.2, "HSE06": 2.4, "PBEsol": 1.1}}, "lowest_form": {"charge": -2, "net_spin_μB": 3, "structure_in_r²SCAN": {"point_group_within_0.04_Å": "1", "in_words": "One B has 4 C at 1.66 to 1.79 Å, and lies on a site of Si, which in the perfect crystal has 4 neighbours at a mean 1.89 Å. A site of Si, which in the perfect crystal has 4 neighbours at a mean 1.89 Å, is empty, with 4 C at 2.02 to 2.16 Å from its middle. The host's other largest moves are C by 0.32 Å. The largest moments, in μB, are 0.57 on C, 0.48 on C, 0.47 on C and 0.42 on C.", "nearest_atoms_Å": ["B -1.55 0.00 0.00", "C -0.31 0.90 -0.63", "C -1.54 -1.66 -0.59", "C -1.54 0.00 1.78", "C -3.01 0.84 -0.59", "C 3.21 0.94 -0.67", "C 1.56 -1.91 -0.68", "C 1.55 0.00 2.05"]}, "Bader_charges_and_volumes_in_r²SCAN": "B +1.79 e and 3.2 Å³; the perfect host's C -2.89 e and 16.4 Å³; the perfect host's Si +2.89 e and 4.2 Å³", "elastic_dipole_eV": {"r²SCAN": [-4.8, -9.3, -0.4, 0.0, 1.0, -1.1], "HSE06": [-4.7, -9.4, -0.9, 0.0, 1.1, -1.1], "PBEsol": [-5.9, -10.2, -1.3, -0.1, 0.9, -1.0]}, "relaxation_volume_Å3": {"r²SCAN": -3.4, "HSE06": -3.4, "PBEsol": -4.2}, "relaxation_volume_with_the_Fermi_level_at_the_conduction_band_Å3": {"r²SCAN": -4.1, "HSE06": -4.2, "PBEsol": -4.6}}, "saddle": {"charge": -2, "net_spin_μB": 3, "structure_in_r²SCAN": {"point_group_within_0.04_Å": "m", "in_words": "One B has 4 C at 1.64 to 1.78 Å, and lies on a site of Si, which in the perfect crystal has 4 neighbours at a mean 1.89 Å. One Si lies between the sites, with 1 C at 1.80 Å and 2 C at 2.14 to 2.15 Å. A site of Si, which in the perfect crystal has 4 neighbours at a mean 1.89 Å, is empty, with 2 C at 1.90 to 1.92 Å and 2 C at 2.07 to 2.11 Å from its middle. A site of Si, which in the perfect crystal has 4 neighbours at a mean 1.89 Å, is empty, with 2 C at 1.90 to 1.92 Å and 2 C at 2.08 to 2.11 Å from its middle. The host's other largest moves are C by 0.34 Å. The largest moments, in μB, are 0.59 on C, 0.59 on C and 0.58 on C.", "nearest_atoms_Å": ["B 0.70 0.41 -1.96", "Si -0.46 -0.27 0.77", "C 0.78 0.45 -0.33", "C 2.12 1.23 -2.56", "C -0.79 1.22 -2.51", "C 0.66 -1.28 -2.51", "C -0.86 1.16 2.50", "C 0.57 -1.32 2.49", "C -0.99 -2.19 -0.01", "C -2.40 0.25 -0.01", "C -0.88 3.25 -0.11", "C 2.37 -2.38 -0.11"]}, "Bader_charges_and_volumes_in_r²SCAN": "B +1.81 e and 3.1 Å³; Si +2.49 e and 6.1 Å³", "elastic_dipole_eV": {"r²SCAN": [-5.2, -14.0, 3.3, -2.6, -4.6, 7.6], "HSE06": [-5.3, -14.4, 2.9, -2.7, -4.8, 7.9], "PBEsol": [-7.2, -15.2, 2.3, -2.4, -4.1, 6.9]}, "relaxation_volume_Å3": {"r²SCAN": -3.7, "HSE06": -3.8, "PBEsol": -4.8}, "relaxation_volume_with_the_Fermi_level_at_the_conduction_band_Å3": {"r²SCAN": -4.4, "HSE06": -4.6, "PBEsol": -5.2}}, "hop": {"largest_moves_between_its_ends": "Si by (1.5, -2.6, 0.0) Å", "barrier_eV": {"r²SCAN": 3.46, "HSE06": 3.45, "PBEsol": 3.27}, "migration_dipole_eV": {"r²SCAN": [1.8, -6.9, 3.7, -2.6, -4.6, 7.6], "HSE06": [1.8, -7.3, 3.8, -2.7, -4.8, 7.9], "PBEsol": [0.9, -7.1, 3.7, -2.4, -4.1, 6.9]}, "migration_volume_Å3": {"r²SCAN": -0.3, "HSE06": -0.4, "PBEsol": -0.6}, "slopes_of_the_barrier": {"meV_per_%_of_biaxial_strain": {"(0 0 1)": {"r²SCAN": 57, "HSE06": 63, "PBEsol": 70}}, "meV_per_%_of_strain_under_uniaxial_stress": {"[1 0 0], [1 1 0]": {"r²SCAN": -30, "HSE06": -30, "PBEsol": -21}, "[0 1 0]": {"r²SCAN": 128, "HSE06": 135, "PBEsol": 125}}}, "classical_rates_with_an_assumed_prefactor_of_1e13_per_s": {"at_400_°C": {"log10_of_hops_per_s": {"r²SCAN": -12.9, "HSE06": -12.9, "PBEsol": -11.5}, "factor_at_1_GPa_of_pressure": {"r²SCAN": 1.0, "HSE06": 1.0, "PBEsol": 1.1}, "range_of_the_methods_in_decades": 1.4}, "at_1000_°C": {"log10_of_hops_per_s": {"r²SCAN": -0.7, "HSE06": -0.7, "PBEsol": 0.0}, "factor_at_1_GPa_of_pressure": {"r²SCAN": 1.0, "HSE06": 1.0, "PBEsol": 1.0}, "range_of_the_methods_in_decades": 0.7}}}, "agreement_of_the_methods": "Each of the defect's volumes and slopes has 3 methods. Of the 8 that aren't close to zero, they agree on every sign, and their range is a median 18% of the largest size.", "series_in_r²SCAN": {"hydrostatic_pressure": {"volume_change_%": [-1.5, 0.0, 1.5], "pressure_GPa": [3.51, 0.0, -3.3], "lowest_form": {"mean_distance_from_B_to_its_4_nearest_C_Å": [1.738, 1.748, 1.759], "mean_distance_from_an_empty_site_of_Si_to_its_neighbours_Å": [2.039, 2.064, 2.09]}, "saddle": {"mean_distance_from_B_to_its_4_nearest_C_Å": [1.725, 1.736, 1.746], "mean_distance_from_an_empty_site_of_Si_to_its_neighbours_less_any_that_has_left_its_site_Å": [1.982, 2.0, 2.018]}, "barrier_eV": [3.451, 3.459, 3.464]}, "biaxial_strain_on_(0 0 1)": {"strain_%": [-2.0, -1.0, 0.0, 1.0, 2.0], "stress_GPa": [-13.58, -6.51, 0.0, 5.98, 11.45], "volume_change_per_unit_strain": 1.82, "lowest_form": {"mean_distance_from_B_to_its_4_nearest_C_Å": [1.726, 1.737, 1.748, 1.76, 1.772], "mean_distance_from_an_empty_site_of_Si_to_its_neighbours_Å": [2.002, 2.033, 2.064, 2.095, 2.125]}, "saddle": {"mean_distance_from_B_to_its_4_nearest_C_Å": [1.708, 1.722, 1.736, 1.75, 1.765], "mean_distance_from_an_empty_site_of_Si_to_its_neighbours_less_any_that_has_left_its_site_Å": [1.954, 1.977, 2.0, 2.023, 2.046]}, "barrier_eV": [3.316, 3.395, 3.459, 3.51, 3.548]}, "uniaxial_stress_along_[1 0 0]_unless_another_is_named": {"strain_%": [-1.0, 0.0, 1.0], "stress_GPa": [-5.12, 0.0, 4.86], "volume_change_per_unit_strain": 0.73, "lowest_form": {"direction": ["[1 1 0]", null, "[1 0 0]"], "mean_distance_from_B_to_its_4_nearest_C_Å": [1.743, 1.748, 1.751], "mean_distance_from_an_empty_site_of_Si_to_its_neighbours_Å": [2.052, 2.064, 2.077]}, "saddle": {"direction": ["[0 1 0]", null, "[1 0 0]"], "mean_distance_from_B_to_its_4_nearest_C_Å": [1.731, 1.736, 1.742], "mean_distance_from_an_empty_site_of_Si_to_its_neighbours_less_any_that_has_left_its_site_Å": [1.99, 2.0, 2.009]}, "barrier_eV": [3.354, 3.459, 3.452]}}, "run_times": ["r²SCAN relaxation and search for lower states of the perfect supercell, in the DFT code (160 atoms): 68 s on 8 vCPUs (AMD EPYC).", "r²SCAN relaxation and search for lower states, in the DFT code (159 atoms): 197 s on 8 vCPUs (AMD EPYC).", "r²SCAN relaxations and searches for lower states under strain of the perfect supercell, in the DFT code, 5 runs (160 atoms): 83 to 167 s each on 8 vCPUs (AMD EPYC).", "r²SCAN relaxations and searches for lower states under strain, in the DFT code (159 atoms): 768 s on 8 vCPUs (AMD EPYC).", "r²SCAN saddle search and search for lower states, in the DFT code (159 atoms): 577 s on 8 vCPUs (AMD EPYC).", "r²SCAN saddle searches and searches for lower states under strain, in the DFT code (159 atoms): 580 s on 8 vCPUs (AMD EPYC).", "HSE06 relaxation and search for lower states of the perfect supercell, in the DFT code (160 atoms): 23 s on one H100.", "HSE06 relaxation and search for lower states, in the DFT code (159 atoms): 29 s on one H200.", "HSE06 saddle search and search for lower states, in the DFT code (159 atoms): 23 s on one H200.", "PBEsol relaxation and search for lower states of the perfect supercell, in the DFT code (160 atoms): 33 s on 8 vCPUs (AMD EPYC).", "PBEsol relaxation and search for lower states, in the DFT code (159 atoms): 91 s on 8 vCPUs (AMD EPYC).", "PBEsol saddle search and search for lower states, in the DFT code (159 atoms): 63 s on 8 vCPUs (AMD EPYC)."]}